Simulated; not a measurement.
{"formula": "Nb2CuC", "space_group": "P6_3/mmc", "property": "electron–phonon coupling and superconductivity", "method": {"name": "An attempt at harmonic phonons and their coupling to the electrons by linear response in r²SCAN, without spin–orbit coupling", "program": "dft", "known_error": "In our tests, several metals that have been made had an imaginary phonon in PBEsol, and of the 48 that didn't, three had one in r²SCAN."}, "structure": {"cell": {"a": 3.132, "c": 13.15}, "sites": [["Nb", "4f", "1/3", "2/3", 0.5923], ["Cu", "2c", "1/3", "2/3", 0.25], ["C", "2a", 0, 0, 0]], "relaxed_in": "r²SCAN", "starting_structure": "a calculated one from the Open Quantum Materials Database"}, "values": {"electron_phonon_coupling_lambda": null, "superconducting_temperature_K": null}, "ground_state": {"method": "r²SCAN", "program": "dft", "energy_above_hull_meV_per_atom": 200, "magnetic_order": "none"}, "notes_on_the_results": {"notes": ["No value is given. In r²SCAN it has an imaginary harmonic phonon, of 5.2i meV at q = (0.25, 0, 0) in the reciprocal axes of the cell that is given. The crystal may distort, or be held by its atoms' own motion, or the functional may be wrong. In that phonon, Cu has 66% of the atoms' mean square displacement, Nb 22% and C 12%. That displacement is 71% in the plane of a and b and 29% along c. Of the mean square motion between Cu and its nearest neighbours (Nb), 8% is along the bonds and the rest across them."]}, "run_times": {"this_property": ["r²SCAN single point, 2 runs (8 atoms): 9 s (128 k-points) and 21 s (1,024 k-points) on 4 vCPUs (Intel Xeon).", "r²SCAN relaxation (8 atoms, 432 k-points, 3 steps): 16 s on 4 vCPUs (Intel Xeon).", "r²SCAN DFPT electron–phonon coupling with its ground state, Boltzmann resistivity and Eliashberg equations, stopped early after an imaginary phonon (8 atoms, 432 k-points, 16-point q-mesh): 1.9 min on 60 vCPUs (Intel Xeon).", "Together these used 2.0 vCPU-hours."]}}